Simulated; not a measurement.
{"formula": "La4Co3Al16", "space_group": "P4/mmm", "property": "Bader charges", "method": {"name": "r²SCAN, with Bader's analysis of the density", "program": "our DFT code", "known_error": "In our tests on over 100 crystals, our DFT code's and VASP's mean charges of an element differed by 0.01 e in the median, and by about 0.3 e at most, in perchlorates, where our DFT code's match a calculation with all the electrons."}, "notes": ["Sites are numbered by element in the order of the structure's list, and are given only where an element's atoms differ by 0.05 e or more.", "A Bader charge is not an oxidation state: in a salt it's usually smaller, and in an alloy it also counts how the atoms share the space.", "Our own script averages the atoms' charges, and gives any maximum of the density on a bond between two like atoms of a non-metal or metalloid to those atoms.", "Electrons between the atoms, as in an electride, count as an atom's unless the density has a maximum there.", "The remaining notes are on the crystal's structure and ground state.", "r²SCAN puts the magnetic metals Cr, Fe and Co too low in energy beside many of their compounds, so one that has been made can seem unstable, most of all where that element is among its competing phases."], "structure": {"cell": {"a": 6.158, "c": 11.478}, "sites": [["La", "4i", 0, 0.5, 0.1952], ["Co", "1a", 0, 0, 0], ["Co", "2e", 0, 0.5, 0.5], ["Al", "2g", 0, 0, 0.2162], ["Al", "2h", 0.5, 0.5, 0.1904], ["Al", "4j", 0.2763, 0.2763, 0], ["Al", "8r", 0.2484, 0.2484, 0.3889]], "relaxed_in": "r²SCAN", "starting_structure": "a guess, made by putting other elements into a known structure and scaling its cell"}, "values": {"mean_charges_e": {"La": 1.0, "Co": -2.93, "Al": 0.3}, "charges_of_unlike_sites_e": {"Co1": -2.66, "Co2": -3.07, "Al1": -0.01, "Al2": -0.39, "Al3": 0.15, "Al4": 0.62}, "mean_basin_volumes_Å3": {"La": 21.7, "Co": 27.5, "Al": 16.6}}, "ground_state": {"method": "r²SCAN", "program": "our DFT code", "energy_above_hull_meV_per_atom": 98, "magnetic_order": "none"}, "run_times": {"this_property": ["Our DFT code, r²SCAN single point with Bader charges (23 atoms, 192 k-points): 24 s on 16 vCPUs (AMD EPYC)."]}}